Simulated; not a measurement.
{"formula": "PdGe", "space_group": "Pnma", "property": "relaxed structure and ground state", "method": {"name": "r²SCAN-L", "program": "VASP 6.6.1", "in_general": "The crystal is relaxed with density functional theory in VASP, a plane-wave PAW code, using r²SCAN-L, a meta-GGA functional that takes the density's Laplacian in place of the orbitals' kinetic energy, with spin. DFT starts from a learned potential's guess (PET-MAD or PET-OMat) where that lies near the starting structure, and from the starting structure too where the guess goes far. A few collinear magnetic orders are tried wherever a moment survives, and the relaxation keeps the starting symmetry unless such an order lowers it. All this is at 0 K, for perfectly ordered crystals, without zero-point energy, spin–orbit coupling, a Hubbard U or long-range dispersion forces. VASP gives the energies, forces and stresses, and our own optimiser moves the atoms and the cell, with the stress corrected for the finite cutoff. With moments it converges badly in VASP at these settings. In our tests on 16 small magnets a tenth of its runs failed, and only four crystals had a result after four or more hours on 16 CPUs. Four elements that it doesn't take here converged in it to energies that seem too low by over 0.1 eV per atom, and a compound could do the same.", "caveats": ["In our tests this functional took one or more elements, which it isn't run on, to energies that seem too low by over 0.1 eV per atom. A compound could do the same."]}, "structure": {"cell": {"a": 5.829, "b": 3.571, "c": 6.323}, "sites": [["Pd", "4c", 0.0037, 0.25, 0.1914], ["Ge", "4c", 0.1863, 0.25, 0.5773]], "relaxed_in": "r²SCAN-L", "starting_structure": "a measured one from the Crystallography Open Database", "before_relaxation": {"space_group": "Pnma", "cell": {"a": 5.782, "b": 3.481, "c": 6.259}, "sites": [["Pd", "4c", 0.005, 0.25, 0.188], ["Ge", "4c", 0.19, 0.25, 0.575]]}}, "values": {"volume_Å3_per_atom": 16.45, "density_g_per_cm3": 9.04, "formation_energy_eV_per_atom": -0.372, "band_gap_eV": 0.0, "magnetic_order": "none"}, "measured": ["Measured at an unlisted temperature: a = 5.782 Å, b = 3.481 Å and c = 6.259 Å (Zeitschrift für Metallkunde 41, 358, 1950; COD 1541126). The relaxed volume is 4.5% larger. In the measured cell, the relaxed fractional coordinates put every atom within 0.03 Å of its measured place."], "notes_on_the_results": {"notes": ["Relaxed PdGe: space group Pnma, 8 atoms in the primitive cell, 16.45 Å³ per atom, 9.04 g/cm³", "Neighbours: Pd has 6 Ge at 2.51 to 2.66 Å and 4 Pd at 3.01 Å. Ge has 6 Pd at 2.51 to 2.66 Å and 2 Ge at 2.98 Å.", "Formation energy: −0.372 eV per atom, from fcc Pd (space group Fm-3m, ferromagnetic in r²SCAN-L, unlike the real metal) and Ge (space group Fd-3m).", "Magnetism: no moments. No lower state came from starting with parallel spins.", "Band gap (r²SCAN-L): none, so it is a metal. Its electrons could fill whole bands, but these overlap the next by at least 1.87 eV. The density of states at the Fermi level, averaged over about 0.1 eV, is 0.28 per eV per atom."]}, "run_times": {"this_calculation": ["VASP, r²SCAN-L single point, 2 runs (8 atoms, light settings): 2.3 min (54 k-points, spin-polarised) and 3.2 min (200 k-points) on 4 vCPUs.", "VASP, r²SCAN-L single point, 2 runs (8 atoms): 2.4 min (360 k-points) and 2.6 min (200 k-points, spin-polarised, light settings) on 16 vCPUs (AMD EPYC).", "The learned potential PET-OMat, finite-difference Hessian to precondition DFT's relaxation, 2 runs (8 atoms): 7 to 11 s each on 4 vCPUs.", "VASP, r²SCAN-L relaxation, 2 runs (8 atoms): 5.8 min (160 k-points, 4 steps) and 6.8 min (360 k-points, 3 steps) on 16 vCPUs (AMD EPYC).", "VASP, r²SCAN-L single point with band energies (8 atoms, 320 k-points, bands at 170 k-points): 5.5 min on 16 vCPUs (AMD EPYC).", "Together these used 6.5 vCPU-hours."]}}